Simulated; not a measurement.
{"formula": "Bi4Se2S", "space_group": "R-3m", "property": "phonon-limited electrical resistivity", "method": {"name": "An attempt at harmonic phonons and their coupling to the electrons by linear response in r²SCAN, without spin–orbit coupling, and then at the Boltzmann equation, whose result our own script scales to the converged plasma energy", "program": "dft", "known_error": "In our tests it gave 0.35 to 1.6 times the measured resistivities of 37 compounds, and typically 0.85 times. Those runs had passed the checks that this one failed."}, "notes": ["The DFT code relaxed the crystal again in r²SCAN, where its volume is 4.0% larger and its cell's proportions change by 4%. Linear response gave its harmonic phonons and their coupling to the electrons, on a mesh that stands for a supercell 17 Å wide. The electrons' smearing of 0.4 eV, with which the phonons were calculated, can hide a weak charge-density wave. For the sums over the Fermi surface, the phonons and their coupling were interpolated onto a much denser mesh.", "Spin–orbit coupling is left out, which may matter with Bi.", "The second relaxation and the linear response have no dispersion forces."], "caution": "Some of these results are doubtful; see the notes after them.", "values": {"resistivity_300K_microohm_cm": null}, "structure": {"cell": {"a": 4.229, "c": 40.574}, "sites": [["Bi", "6c", 0, 0, 0.1452], ["Bi", "6c", 0, 0, 0.2907], ["Se", "6c", 0, 0, 0.4136], ["S", "3a", 0, 0, 0]], "relaxed_in": "r²SCAN+rVV10", "starting_structure": "a calculated one, made by putting other elements into a structure from the Materials Project or the Crystallography Open Database and relaxing it with the learned potential PET-OMat"}, "ground_state": {"method": "r²SCAN+rVV10", "program": "dft", "energy_above_hull_meV_per_atom": 11, "magnetic_order": "none"}, "notes_on_the_results": {"notes": ["No value is given. It is a semimetal or a poor metal, with a plasma energy of 1.2 eV in r²SCAN, whose few carriers depend too much on the functional and the mesh.", "The run's numbers follow all the same. They may be far off.", "By the Boltzmann equation, phonons give a perfect crystal 136 μΩ cm at 300 K, as the inverse of its mean conductivity. It is 107 in the plane of a and b, and 304 along c.", "Carriers, in r²SCAN: a plasma energy of 1.15 eV, 0.09 states per eV per atom at the Fermi level, and a root mean square speed of 0.41 × 10⁶ m/s. The plasma energy is a root mean square over directions. It is 1.32 in the plane of a and b, and 0.697 along c.", "Scattering: λ = 0.22, and λ_tr = 0.18 with each collision counted by how much it turns the current. Half of λ_tr comes from phonons under 12.6 meV. The lifetime, by Drude's formula, is 27.0 fs.", "In μΩ cm, the resistivity is 1207 λ_tr over the square of the plasma energy in eV, times 0.98 for how fully 300 K excites the phonons, and times 0.84 for the rest: the current favours the states that scatter least, and the bands change within kT of the Fermi level. With only the temperature and the phonons' excitation changed, as in Ziman's formula, it rises by 0.343% per K at 300 K, and falls to 29.0 μΩ cm at 77 K, where that formula errs high. Half of the resistivity at 77 K comes from phonons under 4.7 meV.", "The mean free path, weighted by the current, is 18.4 nm. A square wire 8 nm wide along the best of three directions at right angles would have 276 μΩ cm, if its walls scatter every electron diffusely. Wires in other directions may differ: in our two tests on cubic metals, they gave up to 7% more in NiAl, and about twice as much in ReO₃.", "By Drude's formula, the resistivity is scaled from the plasma energy on the Fermi surface's mesh to the converged one. The mean free path isn't scaled, and its change with the mesh isn't given. With an eighth of the points on the mesh for the Fermi surface, the resistivity comes out 20% lower, and changes by up to 21% along single directions, and the wire's differs by 11%. That is usually mostly the coarser mesh's own error, and no error bar. The full mesh's density of states is within 3% of the converged one. The phonons' own mesh wasn't refined. At q = (0, 0, 1.5) and q = (0.5, 0, 0.5) in the reciprocal axes of the cell that is given, where a distortion would double the primitive cell, the phonons are merely interpolated, so an instability there could be missed. The usual correction of the interpolated phonons, from a finer mesh of k-points, couldn't be had, so they are interpolated plainly, which can put λ a fifth or more off.", "The remaining notes are on the crystal's structure and ground state.", "The ground state's bands, in r²SCAN+rVV10, touch or overlap only slightly, and that functional can close a real gap."]}, "run_times": {"this_property": ["r²SCAN single point (7 atoms, 64 k-points): 5 s on 4 vCPUs (Intel Xeon Platinum 8488C).", "r²SCAN relaxation, 3 runs (7 atoms): from 19 s (98 k-points, 6 steps) to 24 s (196 k-points, 7 steps) on 4 vCPUs (Intel Xeon), summing to 62 s.", "r²SCAN DFPT electron–phonon coupling with its ground state, Boltzmann resistivity and Eliashberg equations (7 atoms, 128 k-points, 16-point q-mesh, 3,456-point fine k- and q-mesh): 61 min on 60 vCPUs (Intel Xeon).", "Together these used 61 vCPU-hours."]}}